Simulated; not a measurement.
{"formula": "Ba5SrO6", "space_group": "C2/m", "property": "point defect", "of": {"defect": "interstitial O"}, "method": {"name": "r²SCAN supercell at one k-point, searched from several starting structures in PBEsol, relaxed in VASP, given its energies by single points in our DFT code, corrected for its size, and set against HSE06's band edges", "program": "VASP 6.6.1 for the supercells' structures, with our DFT code for their energies, our DFT code for the band edges and the permittivity, and pydefect 0.10.1 for the correction", "known_error": "This sort of defect wasn't checked systematically, but donors' levels deeper than 0.1 eV were 0.4 eV from measured ones on average, and anion vacancies' 0.6 eV; formation energies were 0.5 eV off for Schottky and Frenkel pairs, nearly all in halides, and a like calculation of neutral oxygen vacancies was 0.8 eV off. All those tests but the oxygen vacancies' had VASP's energies for the supercells, and not our DFT code's. The cells weren't relaxed again in our DFT code, which would usually change the energies only slightly."}, "notes": ["Charges from 0 to −2 were calculated, in a supercell of 48 atoms whose images lie 10.3 Å apart. There, at one mean-value k-point, away from Γ, VASP relaxed nine defect structures with PBEsol, and then, with r²SCAN, the best at each charge that the defect held. A relaxation stops, often at its first step in the second functional, once it is predicted to gain under 4 meV more in the first or 8 meV in the second, and that gain is counted. One that runs out of steps may have up to 50 meV left. The size correction (after Kumagai and Oba) uses a static permittivity of 47 to 50 by axis.", "Only its likeliest places were calculated, so a lower one may have been missed. Only the nearest neighbours are listed, so longer bonds may be left out. HSE06 often makes so wide a gap too narrow, by a few tenths of an eV or, in the widest, by over 2 eV, so levels may lie further from one edge or both than is given, and one just inside the true gap may be missed. The edges' error also passes into the formation energies of charged states, and of those with a shallow or localised carrier.", "The remaining notes are on the crystal's structure and ground state.", "The gap in r²SCAN is typically 20 to 30% too narrow, by our tests."], "structure": {"cell": {"a": 6.717, "b": 11.636, "c": 6.706, "beta": 109.49}, "sites": [["Ba", "2a", 0, 0, 0], ["Ba", "4g", 0, 0.3355, 0], ["Ba", "4h", 0, 0.1672, 0.5], ["Sr", "2d", 0, 0.5, 0.5], ["O", "4i", 0.2611, 0, 0.7452], ["O", "8j", 0.2415, 0.3398, 0.7439]], "relaxed_in": "r²SCAN", "starting_structure": "a calculated one from the Alexandria database"}, "values": {"host_band_gap_eV": 3.48, "stable_charges": [0, -2], "further_charges_may_be_stable": true, "transition_levels": [{"charges": "0/-2", "above_valence_band_eV": 2.1, "below_conduction_band_eV": 1.38}], "formation_energy_with_fermi_level_at_valence_band_top_eV": {"0": 0.71, "-1": 3.41, "-2": 4.91}, "formation_energy_with_fermi_level_in_mid_gap_eV": 0.71, "growth_for_these_energies": {"favours_the_defect": "most", "chemical_potentials_from_elements_at_0_K_eV": {"O": -1.1}, "in_equilibrium_with": ["the phases into which the crystal would decompose, in its place", "O₂ gas at 1000 K and 1 bar"]}, "opposite_growth": {"chemical_potentials_from_elements_at_0_K_eV": {"O": -5.46}, "in_equilibrium_with": ["the phases into which the crystal would decompose, in its place", "solid BaO from the Materials Project", "solid Ba₂O from our own calculations"], "adds_to_formation_energy_eV": 4.36}}, "ground_state": {"method": "r²SCAN", "program": "our DFT code", "energy_above_hull_meV_per_atom": 13, "magnetic_order": "none"}, "notes_on_the_results": {"notes": ["Aligned by the mean electrostatic potential, HSE06's valence-band top lies 0.73 eV below r²SCAN's, and its conduction-band bottom 0.30 eV above r²SCAN's, whose gap is 2.45 eV with the supercell's settings. Unless it is said below, a deep level stays put while those edges move, so its depth changes by that edge's shift.", "The formation energies and levels are from single points in our DFT code with r²SCAN, at the same k-point, on the structures that VASP relaxed: the perfect cell's and the defect's at charges of 0, −1 and −2. The elements' energies are our DFT code's too, as the chemical potentials are. The structures, the spins and the orbitals that decide which states count are VASP's. So are r²SCAN's own gap and band edges above.", "The level (0/−2) takes more than one electron at once (negative U), and there the charge −1 lies 0.60 eV higher.", "At a charge of −2, it has 4 Ba at 2.38 to 2.41 Å and 4 O at 2.84 to 2.90 Å. At a charge of 0, it has 1 O at 1.46 Å.", "These energies put the crystal 13 meV per atom above its competing phases of other formulas, which is within the functional's error, so it is taken as level with them, which narrows the chemical potentials' range or fixes them. From its element at 0 K, whatever else that would form, it costs 1.10 eV less.", "No run was made at a positive charge, since the search stops where PBEsol shows no level of the defect's own for more holes, so such a state isn't ruled out.", "O₂ is taken as no richer than at 1000 K and 1 bar, and all else is at 0 K. With the Fermi level less than 1.02 eV below the conduction-band bottom its energy is below zero, so it would form until it had pushed the Fermi level back."]}, "run_times": {"this_property": ["Our DFT code, r²SCAN single point, 5 runs: from 8 s (12 atoms, 36 k-points) to 45 s (49 atoms, 1 k-point, spin-polarised, charged cell) on 4 vCPUs (Intel Xeon), summing to 2.0 min.", "Our DFT code, HSE06 single point with band energies (12 atoms, 36 k-points, bands at 1 k-point): 40 s on 16 vCPUs (AMD EPYC).", "Our DFT code, r²SCAN single point with band energies (12 atoms, 100 k-points, bands at 4 k-points): 15 s on 4 vCPUs (Intel Xeon Platinum 8124M).", "Our DFT code, r²SCAN DFPT Γ-point phonons, permittivity and Born charges with their ground state (12 atoms, 4×4×4 k-mesh, further k-points of its own for the field's response): 95 s on 4 vCPUs (Intel Xeon 6975P-C).", "pydefect, finite-size charge corrections, 6 runs: 2 s each on 4 vCPUs (AMD EPYC), summing to 12 s.", "Its runs, timed or not, include those on the perfect crystal, and any on an element, but not those behind its hull of competing phases."]}}